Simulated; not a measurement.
{"formula": "Sc2Cu2Sn", "space_group": "P4/mbm", "property": "optical response and colour of a metal", "method": {"name": "r²SCAN", "program": "dft", "known_error": "In our tests on 21 metals, its reflectance near 633 nm missed the measured one by 4 percentage points in the median, but by 19 to 28 in copper, TiN and AuAl₂, and in an earlier test by 38 in VN."}, "notes": ["The spectrum is that of independent particles, without local fields or spin–orbit coupling. The free electrons' damping isn't calculated, but taken as 0.1 eV. The transitions between bands are smeared by 0.1 eV, and their lifetimes, which would smooth peaks and dips, are left out.", "A reflectance is a flat surface's at normal incidence, and the colour is that of its mirror reflection in daylight. They and ε are means over polarisations. The film is free-standing and has that mean ε, and the sunlight is AM1.5G. The sphere is far smaller than the wavelength, and a value for a range is a mean over photon energy.", "r²SCAN puts the filled d bands of Cu too high, so any transitions from them begin too low, in a true metal by some tenths of an eV.", "The lowest plasmon is taken as the first energy at which ε₁ rises through zero with an ε₂ under 2, or under 5 if that zero is sharp. The strongest peak of energy loss can lie far higher. Over 8 eV ε₁ often grazes zero, so the plasmon can be many eV wide, and another zero could have counted. Its energy hasn't been tested against measurement."], "values": {"unscreened_plasma_energy_of_free_electrons_eV": 3.98, "least_unscreened_plasma_energy_over_polarisations_eV": 2.41, "polarisation_of_plasmon_and_onset": "along c", "lowest_plasmon_eV": 14.04, "interband_onset_eV": null, "reflectance_percent": {"450 nm": 50, "550 nm": 52, "633 nm": 54, "650 nm": 55}, "permittivity_at_633_nm": {"ε1": 4.3, "ε2": 20}, "interband_ε2": {"0.5 eV": 28, "0.75 eV": 34, "1 eV": 40, "1.25 eV": 32, "1.5 eV": 16, "2 eV": 20, "3 eV": 13, "5 eV": 6.6}, "colour_CIELAB": {"L*": 77, "a*": 0, "b*": 2, "C*": 2}, "sunlight_absorbed_by_an_opaque_piece_percent": 41, "daylight_through_a_10_nm_film_percent": 22, "width_of_hyperbolic_range_eV": 0.0, "absorption_of_a_small_sphere_in_water_um2_per_um3": {"400 to 700 nm": 16, "700 to 1350 nm": 4.6}, "mean_interband_ε2_from_800_to_2500_nm": 31}, "structure": {"cell": {"a": 7.109, "c": 3.53}, "sites": [["Sc", "4g", 0.1671, 0.6671, 0], ["Cu", "4h", 0.3767, 0.8767, 0.5], ["Sn", "2b", 0, 0, 0.5]], "relaxed_in": "r²SCAN", "starting_structure": "a calculated one from the Open Quantum Materials Database"}, "ground_state": {"method": "r²SCAN", "program": "dft", "energy_above_hull_meV_per_atom": 25, "magnetic_order": "none"}, "notes_on_the_results": {"notes": ["The free electrons' plasma energy is 3.98 eV (2.4 across c and 6.0 along c). The plasmon is given for light polarised along c, where the crystal conducts best. That polarisation's ε₁ first rises through zero at 2.32 eV, but with an ε₂ of 9.2 that is too damped to count as a plasmon. The lowest zero that is sharp, or has little loss, is the plasmon at 14.04 eV.", "Up to 8 eV, the mean ε₂ of the transitions between bands has local peaks of 40 at 1.0 eV and 21 at 2.2 eV. For light polarised along c, the ε₂ of the transitions between bands is already over 1 at 0.3 eV, the lowest energy that is looked at, so no onset is given. A clear window, in which it stays under 1 just above the plasmon, is looked for only where the plasmon lies under 5 eV.", "At 633 nm, by axis, ε is 8.6 + 27i across c and −4.3 + 7.4i along c.", "Between 0.5 and 5 eV, a small sphere of it in water absorbs with its most prominent peak at 4.96 eV, where its cross-section for each volume is 79 μm² per μm³ and ε is −2.5 + 5.4i for the polarisation that absorbs most. The sphere's plasmon needs ε₁ near −3.5 and a small ε₂.", "From 0.39 eV to 1.26 eV, ε₁ is negative for one polarisation and positive for another, and that is the widest of several such stretches. But to count as hyperbolic it has to be larger in size than ε₂ in both, and no such range is 0.05 eV wide. Within that stretch it comes nearest at 0.64 eV, where ε is 28 + 30i across c and −77 + 46i along c."]}, "run_times": {"this_property": ["r²SCAN single point with independent-particle optics (10 atoms, 350 k-points, 175-point k-mesh for the optics, 151 bands, k·p interpolation between the k-points): 79 s on 4 vCPUs (AMD EPYC)."]}}